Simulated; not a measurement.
{"formula": "CaNi4Zn", "space_group": "F-43m", "property": "magnetic ground state among collinear orders", "method": {"name": "r²SCAN", "program": "dft", "known_error": "On metals of V to Ni other than oxides and halides in our tests, it told rightly whether a magnet has a net moment or is an antiferromagnet in 82 of 96, made strong magnets' net moments 14% too large on average, and gave moments to 13 of 22 that have no magnetic order. Its competing phases and elements may have used any of our builds. Put on one zero, their energies agreed within 0.13 meV per atom in nine of ten, but about one magnetic run in fifty ended in another state."}, "notes": ["The moments are spins alone, and a site's is that within a sphere whose radius is about 0.4 of its atom's shortest bond.", "Moments that are too large can reverse the polarisation's sign, as they do in iron.", "In our tests r²SCAN made most magnetic metals' net moments too large, a few by over half. A weak moment can be several times too large, and even a large one may not be real."], "caution": "Some of these results are doubtful; see the notes after them.", "structure": {"cell": {"a": 6.848}, "sites": [["Ca", "4a", 0, 0, 0], ["Ni", "16e", 0.624, 0.624, 0.624], ["Zn", "4c", 0.25, 0.25, 0.25]], "relaxed_in": "r²SCAN", "starting_structure": "a calculated one from the Alexandria database"}, "values": {"magnetic_order": "ferromagnetic", "kind_of_order_is_decided_in_this_method": true, "net_moment_μB_per_formula_unit": 1.49, "magnetisation_T": 0.22, "site_moments_μB": {"Ca": -0.03, "Ni": 0.43}, "spin_polarisation_at_fermi_level_percent": -75, "list_of_orders": [{"order": "parallel spins", "energy_meV_per_magnetic_atom": 0}, {"order": "no moments", "energy_meV_per_magnetic_atom": 3.7}]}, "ground_state": {"method": "r²SCAN", "program": "dft", "energy_above_hull_meV_per_atom": 70}, "notes_on_the_results": {"notes": ["By their coarse meshes of k-points, the list's energies can be several meV off.", "The polarisation is averaged over about 0.1 eV, and is negative since it favours the minority spin.", "The crystal lies 70 meV per atom above another structure of this formula, one built by analogy with a form of LaNi₄Zn, in space group P-6m2.", "DFT often gives a metal weak moments that the real one lacks, so this one's may not be real.", "This is the lowest state found from eight collinear starts. The list's distances and energies, per Ni, are from rougher runs with fewer k-points, on the structure relaxed from parallel spins. With the full k-points, and relaxed only where that promised a gain, the best other state lies 9.6 meV per Ni higher."]}}